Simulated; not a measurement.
{"formula": "K3GdF6", "space_group": "P2_1/c", "property": "relaxed structure and ground state", "method": {"name": "B3LYP", "program": "dft", "in_general": "The crystal is relaxed with density functional theory in a plane-wave PAW code, using B3LYP, a hybrid functional that was fitted to molecules, with a fifth of exact exchange, with spin. DFT starts from a learned potential's guess (PET-MAD or PET-OMat) where that lies near the starting structure, and from the starting structure too where the guess goes far. A few collinear magnetic orders are tried wherever a moment survives, and the relaxation keeps the starting symmetry unless such an order lowers it. All this is at 0 K, for perfectly ordered crystals, without zero-point energy, spin–orbit coupling, a Hubbard U or long-range dispersion forces. Here r²SCAN relaxes each crystal first and searches its magnetic orders. B3LYP then relaxes it again on a coarser k-mesh, and its energy is corrected to the usual mesh by the change that r²SCAN shows between the two. In HSE06, where we tested it, that leaves an error of about 2 meV per atom in an insulator, and up to 20 in a metal. Where both functionals give a crystal no moments and a gap of over 0.15 eV, and r²SCAN shows that the coarser mesh displaces its structure, that is corrected in the same way."}, "values": {"volume_Å3_per_atom": 19.79, "density_g_per_cm3": 3.26, "formation_energy_eV_per_atom": -3.568, "band_gap_eV": 8.32, "least_direct_gap_eV": 8.32, "magnetic_order": "ferromagnetic", "net_spin_moment_μB_per_formula_unit": 7.0, "largest_atomic_spin_moment_μB": 6.84}, "structure": {"cell": {"a": 6.421, "b": 6.681, "c": 11.123, "beta": 123.96}, "sites": [["K", "2a", 0, 0, 0], ["K", "4e", 0.2223, 0.0507, 0.7413], ["Gd", "2d", 0.5, 0, 0.5], ["F", "4e", 0.1672, 0.179, 0.4493], ["F", "4e", 0.2469, 0.7312, 0.4193], ["F", "4e", 0.3989, 0.069, 0.2762]], "relaxed_in": "B3LYP", "starting_structure": "a calculated one from the Materials Project", "before_relaxation": {"space_group": "P2_1/c", "cell": {"a": 6.321, "b": 6.611, "c": 10.834, "beta": 124}, "sites": [["K", "2a", 0, 0, 0], ["K", "4e", 0.2217, 0.0571, 0.7424], ["Gd", "2d", 0.5, 0, 0.5], ["F", "4e", 0.1635, 0.1791, 0.448], ["F", "4e", 0.2471, 0.7288, 0.4207], ["F", "4e", 0.3966, 0.0674, 0.2717]]}}, "notes_on_the_results": {"notes": ["Relaxed K₃GdF₆: space group P2_1/c, 20 atoms in the primitive cell, 19.79 Å³ per atom, 3.26 g/cm³", "Neighbours: K1 has 6 F (2 at 2.60, 2 at 2.70 and 2 at 2.72 Å) [KF₆ octahedron, angles 82 to 98°]. K2 has 7 F at 2.67 to 3.18 Å [1 more F at 3.60 Å]. Gd has 6 F (2 at 2.23, 2 at 2.24 and 2 at 2.25 Å) [GdF₆ octahedron]. F1 has 1 Gd at 2.23 Å and 4 K (2 at 2.60 to 2.68 and 2 at 3.11 to 3.18 Å). F2 has 1 Gd at 2.25 Å and 3 K (1 at 2.67, 1 at 2.70 and 1 at 2.89 Å). F3 has 1 Gd at 2.24 Å and 3 K (1 at 2.67 and 2 at 2.72 Å). The shortest K–K distance is 3.74 Å and K–Gd 3.84 Å.", "Formation energy: −3.568 eV per atom, from bcc K (space group Im-3m), ferromagnetic hcp Gd (space group P6_3/mmc) and F₂ molecules.", "Magnetism: undecided, since B3LYP can't rank its best parallel and opposed orders. The results here are for the one that is ferromagnetic, with a net moment of 7.00 μB per formula unit (μ₀M = 0.412 T). The moments within atomic spheres, whose radii are about 0.4 of each atom's shortest bond and so grow with it, are Gd 6.84 μB. r²SCAN searched the magnetic orders from eight collinear starts, and its best with opposed spins was then relaxed in B3LYP too. In B3LYP that lies within 0.1 meV per Gd of parallel spins, which is too little to rank them. In r²SCAN itself, the best order with opposed spins lies within 0.1 meV per Gd of parallel spins.", "r²SCAN had relaxed the crystal to 18.87 Å³ per atom.", "Band gap (B3LYP): 8.32 eV, direct, at Γ. Both edges belong to the majority spin. On this structure r²SCAN's gap is 6.29 eV, from Γ to the zone-boundary point k = (0.5, 0, 0), and its least direct gap within one spin is 6.39 eV. Here k is in the reciprocal axes of the conventional cell."]}, "run_times": {"this_calculation": ["r²SCAN single point, 7 runs (20 atoms, spin-polarised): from 12 s (18 k-points) to 55 s (24 k-points) on 4 vCPUs, summing to 3.5 min.", "r²SCAN single point, 12 runs (spin-polarised): from 7 s (40 atoms, 12 k-points, light settings) to 38 s (40 atoms, 48 k-points) on 16 vCPUs, summing to 3.3 min.", "r²SCAN relaxation (20 atoms, 24 k-points, spin-polarised, 5 steps): 16 s on 16 vCPUs (Intel Xeon).", "B3LYP single point (20 atoms, 18 k-points, spin-polarised): 44 s on 16 vCPUs (AMD EPYC).", "B3LYP single point (40 atoms, 9 k-points, spin-polarised): 40 s on 32 vCPUs (AMD EPYC).", "PBEsol+U single point, 2 runs (spin-polarised): 20 s (20 atoms, 8 k-points) and 38 s (40 atoms, 9 k-points) on 4 vCPUs (Intel Xeon).", "B3LYP single point (20 atoms, 18 k-points, spin-polarised): 3.5 min on 16 vCPUs (AMD EPYC).", "B3LYP single point (40 atoms, 9 k-points, spin-polarised): 7.1 min on 32 vCPUs (AMD EPYC).", "B3LYP relaxation (40 atoms, 9 k-points, spin-polarised, 4 steps): 87 s on 32 vCPUs (AMD EPYC).", "B3LYP relaxation (20 atoms, 18 k-points, spin-polarised, 4 steps): 75 s on 16 vCPUs (AMD EPYC).", "r²SCAN single point with band energies, 2 runs (20 atoms, 96 k-points, spin-polarised): 19 s (bands at 80 k-points) and 28 s (bands at 31 k-points) on 16 vCPUs (AMD EPYC).", "B3LYP single point with band energies (20 atoms, 18 k-points, bands at 2 k-points, spin-polarised): 31 s on 16 vCPUs (AMD EPYC).", "Together these used 8.0 vCPU-hours."]}}